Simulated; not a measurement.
{"formula": "LiMgAs", "space_group": "F-43m", "property": "second-order optical susceptibility", "method": {"name": "r²SCAN perturbation theory to third order, for the electrons at low frequency with the ions held", "program": "The DFT code, with our own scripts for the figures over directions", "known_error": "In our tests on 17 crystals with gaps over 1.5 eV in r²SCAN, a main entry was typically 15% from the one measured with infrared light and at worst 3 times it, in NaNO₂, and small entries were far rougher."}, "notes": ["The response has local fields but no excitons, and keeps r²SCAN's own gap, which is about 1.8 eV on its k-mesh, though a mesh can miss the band edges.", "d is half of χ⁽²⁾, in Voigt's notation with x, y and z along a, b and c. Symmetry, and Kleinman's at low frequency, gives the entries that aren't listed, and all change sign in the inverted crystal.", "A powder's d is Kurtz and Perry's root mean square over orientations, which ignores phase matching. The largest d is a size, without its sign.", "A direction in square brackets is a lattice vector's.", "The remaining notes are on the crystal's structure and ground state.", "The gap in r²SCAN is typically 20 to 30% too narrow, by our tests."], "structure": {"cell": {"a": 6.164}, "sites": [["Li", "4a", 0, 0, 0], ["Mg", "4b", 0.5, 0.5, 0.5], ["As", "4c", 0.25, 0.25, 0.25]], "relaxed_in": "r²SCAN", "starting_structure": "a calculated one from the Materials Project"}, "values": {"powder_d_pm_per_V": 13.8, "largest_d_with_pump_and_harmonic_polarised_alike_pm_per_V": 18.8, "light_polarised_for_that_d": "along [111]", "d_pm_per_V": {"d14": -16.3}, "refractive_index": 2.61, "miller_ratio_pm_per_V": 0.07}, "ground_state": {"method": "r²SCAN", "program": "dft", "energy_above_hull_meV_per_atom": 0, "magnetic_order": "none"}, "notes_on_the_results": {"notes": ["Miller's ratio is the powder's d over the cube of the mean linear susceptibility. The run bounds its own numerical error at 0.01 pm/V in an entry of d."]}, "run_times": {"this_property": ["r²SCAN DFPT Raman tensors and χ⁽²⁾ with their ground state (3 atoms, 6×6×6 k-mesh, 9×9×9 k-mesh for the density and further k-points of its own for the field's response): 20 s on 16 vCPUs (AMD EPYC)."]}}